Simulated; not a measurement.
{"formula": "BaTiF6", "space_group": "R-3m", "property": "point defect", "of": {"defect": "interstitial H"}, "method": {"name": "r²SCAN supercell at one k-point, searched from several starting structures in PBEsol, corrected for its size, and set against HSE06's band edges", "program": "VASP 6.6.1, with our DFT code for the band edges and the permittivity, and pydefect 0.10.1 for the correction", "known_error": "This sort of defect wasn't checked systematically, but donors' levels deeper than 0.1 eV were 0.4 eV from measured ones on average, and anion vacancies' 0.6 eV; formation energies were 0.5 eV off for Schottky and Frenkel pairs, nearly all in halides, and a like calculation of neutral oxygen vacancies was 0.8 eV off."}, "notes": ["Charges from +1 to −3 were calculated, in a supercell of 64 atoms whose images lie 9.8 Å apart. There, at one mean-value k-point, away from Γ, VASP relaxed 15 defect structures with PBEsol, and then, with r²SCAN, the best at each charge that the defect held. A relaxation stops, often at its first step in the second functional, once it is predicted to gain under 4 meV more in the first or 8 meV in the second, and that gain is counted. One that runs out of steps may have up to 50 meV left. The size correction (after Kumagai and Oba) uses a static permittivity of 9.7 to 12.2 by axis.", "Only its likeliest places were calculated, so a lower one may have been missed. Only the nearest neighbours are listed, so longer bonds may be left out.", "The remaining notes are on the crystal's structure and ground state.", "The gap of a halide in r²SCAN is typically 25 to 35% too narrow, by our tests."], "caution": "Some of these results are doubtful; see the notes after them.", "values": {"stable_charges": null, "transition_levels": null, "formation_energy_with_fermi_level_at_valence_band_top_eV": null, "formation_energy_with_fermi_level_in_mid_gap_eV": null}, "structure": {"cell": {"a": 7.408, "c": 7.224}, "sites": [["Ba", "3a", 0, 0, 0], ["Ti", "3b", 0, 0, 0.5], ["F", "18h", 0.1163, 0.8837, 0.6562]], "relaxed_in": "r²SCAN", "starting_structure": "a calculated one from the Materials Project"}, "ground_state": {"method": "r²SCAN", "program": "our DFT code", "energy_above_hull_meV_per_atom": 0, "magnetic_order": "none"}, "notes_on_the_results": {"notes": ["The band edges are HSE06's, by our DFT code, 6.7 eV apart. Aligned by the mean electrostatic potential, HSE06's valence-band top lies 1.05 eV below r²SCAN's, and its conduction-band bottom 0.65 eV above r²SCAN's, whose gap is 5.01 eV with the supercell's settings. Unless it is said below, a deep level stays put while those edges move, so its depth changes by that edge's shift.", "The defect's levels aren't settled, since at a charge of 0 and −3 a run didn't finish or didn't settle.", "The study goes on without counting those runs of the defect, so none of the numbers below is settled. That leaves no calculated state at a charge of −3, though one there may be stable. It may lie far lower, so any formation energy below may be far too high, and any charge beyond those that were calculated is a guess. As the Fermi level rises through the gap, the defect's charge goes from +1 to 0. (+1/0) lies 4.52 eV above the valence-band top and 2.19 eV below the conduction-band bottom: its electron traps itself on a single Ti (one with 6 F neighbours). That comes from the closed shell's own orbital, counted from the band edge, which avoids the self-interaction that spreads such a carrier. This level moves with that edge, so HSE06's shift is no part of its depth. A missing state could only deepen the donor level.", "At a charge of +1, it has 2 F at 1.12 to 1.16 Å. At a charge of 0 the defect has the trapped electron. 89% of its orbital is on one Ti. The Ti's 6 bonds to F, of 1.81 to 2.08 Å, lengthen by between 0.05 and 0.12 Å.", "Formation energy, not settled: −0.15 eV with the Fermi level in mid-gap (−3.51 eV at the valence-band top and 1.01 eV at the conduction-band bottom), under the conditions of growth that favour the defect most, with a chemical potential, counted from the element at 0 K, of −0.71 eV for H, in equilibrium with H₂ gas at 1000 K and 1 bar. Steam and other gaseous compounds are counted only as solids at 0 K, so in a crystal that hydrogen reduces easily the true energy is higher. Where the energy is below zero, the defect would form until it had moved the Fermi level. From H₂ gas at 1000 K and 1 bar, whatever else that would form, H⁺ costs −3.51 eV with the Fermi level at the valence-band top.", "At a charge of 0 the defect can capture a hole from the valence-band top, which frees 4.52 eV. Its luminescence isn't settled, since its levels aren't, so these numbers are only for information. The atoms then move, by 2.7 amu^½ Å in mass-weighted distance, and give 1.41 eV to phonons, so the emission peaks at 3.11 eV. Of that relaxation, 0.55 eV is the correction for the cell's size, mostly for the ions' polarisation beyond it. The motion and its forces are only those within the cell. By the forces that set off that motion, the phonons' mean energy is 72 meV, and so the Huang–Rhys factor is 20. That makes the band 0.75 eV wide at half its height in the cold, and 0.80 eV at 300 K. The two states' parabolas cross 1.7 eV up, which is the classical barrier to capture without light. Any error in HSE06's gap passes into these energies.", "At a charge of 0 and −3 at least one starting structure didn't settle, or rearranged the whole cell, and is left out."]}, "run_times": {"this_property": ["Our DFT code, r²SCAN single point (8 atoms, 100 k-points): 6 s on 4 vCPUs (AMD EPYC).", "Our DFT code, HSE06 single point with band energies (8 atoms, 54 k-points, bands at 1 k-point): 15 s on 16 vCPUs (AMD EPYC).", "Our DFT code, r²SCAN single point with band energies (8 atoms, 160 k-points, bands at 4 k-points): 6 s on 4 vCPUs (AMD EPYC).", "Our DFT code, r²SCAN DFPT Γ-point phonons, permittivity and Born charges with their ground state (8 atoms, 100 k-points, further k-points of its own for the field's response): 16 s on 16 vCPUs (AMD EPYC).", "pydefect, finite-size charge corrections, 17 runs: 2 to 3 s each on 4 vCPUs, summing to 43 s.", "Its runs, timed or not, include those on the perfect crystal, and any on an element, but not those behind its hull of competing phases."]}}